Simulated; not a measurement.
{"formula": "CsRbAg2Br4", "space_group": "P4/mmm", "property": "band gap", "method": {"name": "HSE06, without phonons or spin–orbit coupling, but for the values that name the coupling", "program": "dft", "known_error": "In our tests on 80 compounds of Cu or Ag, HSE06 missed the measured gap by 0.35 eV on average, and was usually too narrow."}, "caution": "The crystal's structure or ground state is in some doubt; see the notes after the results.", "values": {"band_gap_eV": 1.31, "gap_type": "indirect", "valence_top_at": "M", "conduction_bottom_at": "Γ", "least_direct_gap_eV": 2.55, "least_direct_gap_at": "M", "band_gap_with_spin_orbit_eV": 1.31}, "structure": {"cell": {"a": 5.493, "c": 8.824}, "sites": [["Cs", "1a", 0, 0, 0], ["Rb", "1b", 0, 0, 0.5], ["Ag", "2h", 0.5, 0.5, 0.3229], ["Br", "4i", 0, 0.5, 0.2718]], "relaxed_in": "r²SCAN+rVV10", "starting_structure": "a calculated one from the Alexandria database"}, "ground_state": {"method": "r²SCAN+rVV10", "program": "dft", "energy_above_hull_meV_per_atom": 70, "band_gap_eV": 0.56, "magnetic_order": "none"}, "notes_on_the_results": {"notes": ["Spin–orbit coupling doesn't change the gap in r²SCAN on this structure, and so is taken not to change HSE06's.", "The remaining notes are on the crystal's structure and ground state.", "The crystal's relaxation moved far from the starting structure."]}, "run_times": {"this_property": ["HSE06 single point with band energies (8 atoms, 75 k-points, bands at 3 k-points): 26 s on 16 vCPUs (Intel Xeon).", "r²SCAN single point, 2 runs (8 atoms): 10 s (150 k-points) and 13 s (36 k-points) on 4 vCPUs (Intel Xeon).", "r²SCAN single point with band energies, 2 runs (8 atoms, 96 k-points): 11 s (bands at 13 k-points) and 17 s (bands at 67 k-points) on 4 vCPUs (Intel Xeon).", "r²SCAN+SOC single point with band energies (8 atoms, 75 k-points, with a search for the band edges over many further k-points): 16 s on 16 vCPUs (Intel Xeon).", "Together these used 15 vCPU-minutes.", "Of these, the runs added for a study of the band edges with spin–orbit coupling (methods run: r²SCAN, r²SCAN+SOC) used 7.7 vCPU-minutes.", "A calculation may also rest on runs that weren't added for it."]}}